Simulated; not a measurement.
{"formula": "PuRhH5", "space_group": "Immm", "property": "magnetic ground state among collinear orders", "method": {"name": "r²SCAN", "program": "dft", "known_error": "On compounds of Ce, Yb and the actinides in our tests, it told rightly whether a magnet has a net moment or is an antiferromagnet in 29 of 41, and gave moments to 30 of 43 that have no magnetic order."}, "notes": ["The moments are spins alone, and a site's is that within a sphere whose radius is about 0.4 of its atom's shortest bond.", "The values with spin–orbit coupling rest on a further run, with no atom moved and the spins started along c. All the others leave it out. A small change in an actinide's spin doesn't show that the coupling matters little.", "The polarisation is averaged over about 0.1 eV.", "A partly filled 5f shell has several states in r²SCAN, and a calculation can end in one that is up to 0.1 eV per atom above the lowest, with another gap and another ranking of the magnetic orders. In our tests, r²SCAN's volumes for metals with moments on plutonium ran from 6% too small to 10% too large.", "The moments on plutonium are the spins alone, without the orbital moment, which opposes the spin and is usually as large or larger. The real moments on plutonium, and their order, may be quite different, and in many such metals they vanish. With five 5f electrons plutonium's real moment is about 1 μB at most, and with six it is zero, so a larger spin here doesn't mean a larger real moment.", "DFT can miss strong correlation in the 5f bands of plutonium, so the real states at the Fermi level may be quite different.", "r²SCAN can give a metal moments that are too large, or that the real one lacks, and can choose the wrong order."], "caution": "Some of these results are doubtful; see the notes after them.", "structure": {"cell": {"a": 3.849, "b": 4.84, "c": 6.797}, "sites": [["Pu", "2a", 0, 0, 0], ["Rh", "2c", 0.5, 0.5, 0], ["H", "2d", 0.5, 0, 0.5], ["H", "8l", 0, 0.2522, 0.3346]], "relaxed_in": "r²SCAN", "starting_structure": "a calculated one from the Alexandria database"}, "values": {"magnetic_order": "ferromagnetic", "kind_of_order_is_decided_in_this_method": false, "net_moment_μB_per_formula_unit": 5.13, "magnetisation_T": 0.94, "site_moments_μB": {"Pu": 4.52, "Rh": 0.03}, "spin_polarisation_at_fermi_level_percent": 83, "with_spin_orbit": {"sizes_of_spin_moments_μB": {"Pu": 4.31}, "net_spin_moment_μB_per_formula_unit": 4.88}, "without_it_on_the_same_k_points": {"sizes_of_spin_moments_μB": {"Pu": 4.51}, "net_spin_moment_μB_per_formula_unit": 5.06}, "list_of_orders": [{"order": "spins opposed in all of the Pu–Pu pairs at 3.86 Å, half at 4.59 Å and all at 6.79 Å", "energy_meV_per_magnetic_atom": -1.4}, {"order": "parallel spins", "energy_meV_per_magnetic_atom": 0}, {"order": "spins opposed in all of the Pu–Pu pairs at 3.86 Å, half at 4.59 Å and none at 6.79 Å", "energy_meV_per_magnetic_atom": 3.3}, {"order": "spins opposed in none of the Pu–Pu pairs at 3.86 Å and half at 4.59 Å", "energy_meV_per_magnetic_atom": 8.8}]}, "ground_state": {"method": "r²SCAN", "program": "dft", "energy_above_hull_meV_per_atom": 0}, "notes_on_the_results": {"notes": ["By their coarse meshes of k-points, the list's energies can be several meV off.", "The magnetic order is undecided, since the lowest states are too close to rank with confidence. One of them has opposed spins and no net moment, and the values are for another.", "This is the lowest state found from eight collinear starts. The list's distances and energies, per Pu, are from rougher runs with fewer k-points, on the structure relaxed from parallel spins. With the two compared states relaxed and with the full k-points, the best other state (spins opposed in all of the pairs at 3.86 Å, half at 4.59 Å and none at 6.79 Å) lies 0.5 meV per Pu higher. The list leaves out further states, from +4.2 up.", "Spin–orbit coupling takes the ground state's density of states at the Fermi level from 0.31 to 0.14 per eV per atom."]}}